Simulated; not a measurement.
{"formula": "ThRe4Si2", "space_group": "Pnnm", "property": "Bader charges", "method": {"name": "r²SCAN, with Bader's analysis of the density", "program": "our DFT code", "known_error": "In our tests on over 100 crystals, our DFT code's and VASP's mean charges of an element differed by 0.01 e in the median, and by about 0.3 e at most, in perchlorates, where our DFT code's match a calculation with all the electrons."}, "notes": ["Sites are numbered by element in the order of the structure's list, and are given only where an element's atoms differ by 0.05 e or more.", "A Bader charge is not an oxidation state: in a salt it's usually smaller, and in an alloy it also counts how the atoms share the space.", "Our own script averages the atoms' charges, and gives any maximum of the density on a bond between two like atoms of a non-metal or metalloid to those atoms.", "Electrons between the atoms, as in an electride, count as an atom's unless the density has a maximum there.", "The values leave out spin–orbit coupling."], "structure": {"cell": {"a": 7.202, "b": 15.64, "c": 4.167}, "sites": [["Th", "4g", 0.0885, 0.1174, 0], ["Re", "4g", 0.0683, 0.5802, 0], ["Re", "4g", 0.2384, 0.3205, 0], ["Re", "4g", 0.359, 0.9485, 0], ["Re", "4g", 0.5003, 0.2063, 0], ["Si", "4g", 0.193, 0.7267, 0], ["Si", "4g", 0.3253, 0.474, 0]], "relaxed_in": "r²SCAN", "starting_structure": "a measured one from the Crystallography Open Database"}, "values": {"mean_charges_e": {"Th": 1.85, "Re": -0.34, "Si": -0.24}, "charges_of_unlike_sites_e": {"Re1": -0.3, "Re2": -0.36, "Re3": -0.27, "Re4": -0.44, "Si1": -0.09, "Si2": -0.39}, "mean_basin_volumes_Å3": {"Th": 20.4, "Re": 17.1, "Si": 14.2}}, "ground_state": {"method": "r²SCAN", "program": "our DFT code", "energy_above_hull_meV_per_atom": 0, "magnetic_order": "none"}, "run_times": {"this_property": ["Our DFT code, r²SCAN single point with Bader charges (28 atoms, 216 k-points): 42 s on 16 vCPUs (AMD EPYC)."]}}